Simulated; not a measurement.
{"formula": "C", "space_group": "Fd-3m", "property": "a calculation that gave no result", "of": {"calculation": "the study of a defect in DD-RSH-CAM", "settings": {"put": "Er", "on": "C", "light": true}}, "method": {"name": "the study of a defect in DD-RSH-CAM, for the crystal as relaxed in r²SCAN", "program": "VASP 6.6.1"}, "notes": ["The remaining notes are on the crystal's structure and ground state.", "A real form can lie above another if it is made at high pressure or temperature. DFT can also misrank two forms, as r²SCAN puts rutile above anatase, and hcp Co above bcc.", "The gap in r²SCAN is typically 20 to 30% too narrow, by our tests."], "caution": "The crystal's structure or ground state is in some doubt; see the notes after the results.", "structure": {"origin_choice": 2, "cell": {"a": 3.56}, "sites": [["C", "8a", 0.125, 0.125, 0.125]], "relaxed_in": "r²SCAN", "starting_structure": "a measured one from the Crystallography Open Database"}, "ground_state": {"method": "r²SCAN", "program": "our DFT code", "energy_above_hull_meV_per_atom": 113, "magnetic_order": "none"}, "notes_on_the_results": {"notes": ["Not enough of the hybrid's runs finished soundly to give an energy.", "The remaining notes are on the crystal's structure and ground state.", "Another structure of this formula, a measured one (COD 1200018) in space group R-3m, whose strongest bonds, judged by their lengths, form layers, lies 113 meV per atom below the crystal."]}, "run_times": {"this_calculation": ["Our DFT code, r²SCAN DFPT permittivity and Born charges with their ground state (2 atoms, 9×9×9 k-mesh, further k-points of its own for the field's response): 3 s on 4 vCPUs (Intel Xeon 6975P-C).", "Our DFT code, RPA@r²SCAN dielectric matrix at one q-point with its ground state (2 atoms, 3×3×3 k-mesh, 101 empty bands, 150 eV screening cutoff): 1 s on 4 vCPUs (AMD EPYC).", "Our DFT code, DD-RSH-CAM single point (2 atoms, 432 k-points): 1 s on 16 vCPUs (AMD EPYC).", "Our DFT code, DD-RSH-CAM's screened stand-in single point with band energies (2 atoms, 432 k-points, bands at 2 k-points): 2 s on 16 vCPUs (AMD EPYC).", "Our DFT code, r²SCAN single point (2 atoms, 9×9×9 k-mesh): 3 s on 4 vCPUs (AMD EPYC).", "Our DFT code, HSE06 single point with band energies (2 atoms, 432 k-points, bands at 2 k-points): 3 s on 16 vCPUs (Intel Xeon).", "Our DFT code, r²SCAN single point with band energies (2 atoms, 12×12×12 k-mesh, bands at 4 k-points): 2 s on 4 vCPUs (AMD EPYC).", "Our DFT code, r²SCAN DFPT Γ-point phonons, permittivity and Born charges with their ground state (2 atoms, 9×9×9 k-mesh, further k-points of its own for the field's response): 4 s on 4 vCPUs (AMD EPYC).", "pydefect, finite-size charge corrections, 23 runs: 2 to 3 s each on 4 vCPUs, summing to 59 s."]}}